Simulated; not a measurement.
{"series": "Gases in borosilicate glass with four B to 15 Si", "what_changes": "the gas", "about": "These values are gathered from the members' own records, and the series may have further members that aren't given here. A pair of members is compared in the methods that have both. The methods disagree on it if two put it in opposite orders, each by more than any stated margin, and it's otherwise too close to tell if one is within that margin. Signs are counted likewise. A percentage is null where the mean size is within the margin. Agreement between methods doesn't show that they're right.", "quantities": [{"quantity": "the energy of solution at the lowest site, above the free gas, in eV", "methods_and_checks": ["Plane-wave PAW DFT in VASP 6.6.1, at Γ, as medians over up to five periodic amorphous cells of about 100 to 150 atoms, each with one whole, neutral molecule or atom of the gas. The cells were quenched by a learned potential, or built by bond switching with an assumed chemistry, and then relaxed by DFT. A learned potential proposed the sites and paths, with N₂ standing in for O₂ and NO, and r²SCAN+rVV10 converged those that decide. The other methods are single points at its structures, and r²SCAN alone lacks long-range dispersion. There is no zero-point or thermal term. Only the whole gas is followed. One that reacts with a film may be held more tightly, or pass through in another form, which these values leave out. r²SCAN+rVV10's medians, with zero-point energy, were compared with measurements by marks that were set beforehand. For He, Ne, H₂, O₂, Ar and N₂ in plain, melt-quenched amorphous SiO₂ they're 0.07 eV from silica glass's heats of solution on average, and five bind too strongly. That passes the mark of 0.1 eV, but is 64% of their mean size, so it shows little more than that they're small. SiO₂ of ordinary density that was built by bond switching does the same. No other member was checked."], "members": [{"member": "He", "note": "In 5 of 5 cells, r²SCAN+rVV10 gives -0.04, -0.04, -0.04, -0.04 and -0.05.", "r²SCAN+rVV10": -0.04, "PBE0-D3(BJ)": -0.05, "r²SCAN": -0.01}, {"member": "Ar", "note": "In 5 of 5 cells, r²SCAN+rVV10 gives -0.29, -0.25, -0.26, -0.27 and -0.28.", "r²SCAN+rVV10": -0.27, "rev-vdW-DF2": -0.25, "PBE0-D3(BJ)": -0.24, "r²SCAN": -0.08}, {"member": "H₂", "note": "In 5 of 5 cells, r²SCAN+rVV10 gives -0.13, -0.13, -0.12, -0.13 and -0.14.", "r²SCAN+rVV10": -0.13, "PBE0-D3(BJ)": -0.15, "r²SCAN": -0.04}, {"member": "HF", "note": "In 5 of 5 cells, r²SCAN+rVV10 gives -0.59, -0.57, -0.56, -0.65 and -0.54.", "r²SCAN+rVV10": -0.57, "PBE0-D3(BJ)": -0.45, "r²SCAN": -0.44}, {"member": "H₂O", "note": "In 5 of 5 cells, r²SCAN+rVV10 gives -0.58, -0.55, -0.59, -0.85 and -0.62.", "r²SCAN+rVV10": -0.59, "PBE0-D3(BJ)": -0.5, "r²SCAN": -0.41}, {"member": "NH₃", "note": "In 5 of 5 cells, r²SCAN+rVV10 gives -1.05, -1.05, -1.07, -1.24 and -1.07.", "r²SCAN+rVV10": -1.07, "rev-vdW-DF2": -1.02}, {"member": "N₂", "note": "In 5 of 5 cells, r²SCAN+rVV10 gives -0.32, -0.30, -0.28, -0.32 and -0.32.", "rev-vdW-DF2": -0.29, "PBE0-D3(BJ)": -0.3}, {"member": "O₂", "note": "In 5 of 5 cells, r²SCAN+rVV10 gives -0.30, -0.29, -0.29, -0.30 and -0.33.", "r²SCAN+rVV10": -0.3, "rev-vdW-DF2": -0.27, "PBE0-D3(BJ)": -0.22, "r²SCAN": -0.11}, {"member": "CO₂", "note": "In 5 of 5 cells, r²SCAN+rVV10 gives -0.46, -0.56, -0.48, -0.52 and -0.49. Doubts: a relaxation failed.", "r²SCAN+rVV10": -0.49, "rev-vdW-DF2": -0.39, "PBE0-D3(BJ)": -0.41, "r²SCAN": -0.19}]}, {"quantity": "the barrier to permeation, which is the highest energy on the lowest endless path minus the free gas's, in eV", "methods_and_checks": ["Plane-wave PAW DFT in VASP 6.6.1, at Γ, as medians over up to five periodic amorphous cells of about 100 to 150 atoms, each with one whole, neutral molecule or atom of the gas. The cells were quenched by a learned potential, or built by bond switching with an assumed chemistry, and then relaxed by DFT. A learned potential proposed the sites and paths, with N₂ standing in for O₂ and NO, and r²SCAN+rVV10 converged those that decide. The other methods are single points at its structures, and r²SCAN alone lacks long-range dispersion. There is no zero-point or thermal term. Only the whole gas is followed. One that reacts with a film may be held more tightly, or pass through in another form, which these values leave out. r²SCAN+rVV10's medians, with zero-point energy, were compared with measurements by marks that were set beforehand. Plain, melt-quenched amorphous SiO₂ passes, against silica glass. For He, Ne, H₂, O₂, Ar and N₂ the barriers to diffusion are off by 0.11 eV (14%) on average, and the permeabilities, at 200 to 1,000 °C, by a factor of 5. With Kr too, the permeabilities' activation energies are off by 0.16 eV (19%). Ar's barriers are too high, and O₂'s and N₂'s too low. SiO₂ of ordinary density that was built by bond switching is too open: its permeabilities are about 30 times too high, and their activation energies just miss their mark of 25%. A looser set of four barriers to diffusion, whose real films may differ from these cells, is off by 44%, and misses its mark of 35%. He's in amorphous ZrSiO₄ is within 1%, and water's is too low by under 10% in SiO₂ and by about a quarter in porous SiCOH, but H₂'s in hydrogenated carbon is six times too high. Against membranes that probably have pores or defects, with no mark, the activation energies of He and H₂ in SiC:H are six to eight times too high, and in the most methylated SiCOH, He's is about 20% too high and CO₂'s a third of the measured one. So a deposited film may pass a gas far more easily than these cells do. No other member was checked."], "members": [{"member": "He", "note": "In 5 of 5 cells, r²SCAN+rVV10 gives 0.07, 0.20, 0.27, 0.19 and 0.35.", "r²SCAN+rVV10": 0.2, "rev-vdW-DF2": 0.27, "PBE0-D3(BJ)": 0.2, "r²SCAN": 0.25}, {"member": "Ar", "PBE0-D3(BJ)": 0.99}, {"member": "H₂", "note": "In 5 of 5 cells, r²SCAN+rVV10 gives 0.09, 0.33, 0.41, 0.26 and 0.43. Doubts: a cell's value may be too low.", "PBE0-D3(BJ)": 0.34}, {"member": "HF", "note": "In 5 of 5 cells, r²SCAN+rVV10 gives -0.03, -0.06, 0.09, -0.03 and 0.14. Doubts: a cell's value may be too low.", "r²SCAN": 0.13}, {"member": "H₂O", "note": "In 5 of 5 cells, r²SCAN+rVV10 gives -0.18, 0.12, 0.35, 0.10 and 0.42. Doubts: a relaxation failed; a cell's highest top wasn't reached; a lower path may have been missed.", "rev-vdW-DF2": 0.29, "PBE0-D3(BJ)": 0.25}, {"member": "NH₃", "note": "In 5 of 5 cells, r²SCAN+rVV10 gives -0.09, 0.54, 0.83, 0.36 and 0.63. Doubts: a lower path may have been missed.", "r²SCAN": 0.78}, {"member": "N₂", "rev-vdW-DF2": 0.87}, {"member": "O₂", "note": "In 5 of 5 cells, r²SCAN+rVV10 gives 0.12, 0.48, 0.74, 0.40 and 0.76.", "r²SCAN": 0.73}, {"member": "CO₂", "note": "In 5 of 5 cells, r²SCAN+rVV10 gives 0.12, 0.71, 0.98, 0.53 and 0.90. Doubts: a relaxation failed.", "PBE0-D3(BJ)": 0.92}]}, {"quantity": "the barrier to diffusion, which is the highest energy on the lowest endless path minus the lowest site's, in eV", "methods_and_checks": ["Plane-wave PAW DFT in VASP 6.6.1, at Γ, as medians over up to five periodic amorphous cells of about 100 to 150 atoms, each with one whole, neutral molecule or atom of the gas. The cells were quenched by a learned potential, or built by bond switching with an assumed chemistry, and then relaxed by DFT. A learned potential proposed the sites and paths, with N₂ standing in for O₂ and NO, and r²SCAN+rVV10 converged those that decide. The other methods are single points at its structures, and r²SCAN alone lacks long-range dispersion. There is no zero-point or thermal term. Only the whole gas is followed. One that reacts with a film may be held more tightly, or pass through in another form, which these values leave out. r²SCAN+rVV10's medians, with zero-point energy, were compared with measurements by marks that were set beforehand. Plain, melt-quenched amorphous SiO₂ passes, against silica glass. For He, Ne, H₂, O₂, Ar and N₂ the barriers to diffusion are off by 0.11 eV (14%) on average, and the permeabilities, at 200 to 1,000 °C, by a factor of 5. With Kr too, the permeabilities' activation energies are off by 0.16 eV (19%). Ar's barriers are too high, and O₂'s and N₂'s too low. SiO₂ of ordinary density that was built by bond switching is too open: its permeabilities are about 30 times too high, and their activation energies just miss their mark of 25%. A looser set of four barriers to diffusion, whose real films may differ from these cells, is off by 44%, and misses its mark of 35%. He's in amorphous ZrSiO₄ is within 1%, and water's is too low by under 10% in SiO₂ and by about a quarter in porous SiCOH, but H₂'s in hydrogenated carbon is six times too high. Against membranes that probably have pores or defects, with no mark, the activation energies of He and H₂ in SiC:H are six to eight times too high, and in the most methylated SiCOH, He's is about 20% too high and CO₂'s a third of the measured one. So a deposited film may pass a gas far more easily than these cells do. No other member was checked."], "members": [{"member": "He", "note": "In 5 of 5 cells, r²SCAN+rVV10 gives 0.11, 0.24, 0.30, 0.24 and 0.40.", "r²SCAN+rVV10": 0.24, "rev-vdW-DF2": 0.3, "PBE0-D3(BJ)": 0.26, "r²SCAN": 0.26}, {"member": "Ar", "rev-vdW-DF2": 1.29, "PBE0-D3(BJ)": 1.21, "r²SCAN": 1.19}, {"member": "H₂", "note": "In 5 of 5 cells, r²SCAN+rVV10 gives 0.21, 0.46, 0.52, 0.39 and 0.57. Doubts: a cell's value may be too low.", "rev-vdW-DF2": 0.47, "PBE0-D3(BJ)": 0.49}, {"member": "HF", "note": "In 5 of 5 cells, r²SCAN+rVV10 gives 0.56, 0.51, 0.65, 0.62 and 0.67. Doubts: a cell's value may be too low.", "PBE0-D3(BJ)": 0.58}, {"member": "H₂O", "note": "Doubts: a relaxation failed; a cell's highest top wasn't reached; a lower path may have been missed."}, {"member": "NH₃", "note": "In 5 of 5 cells, r²SCAN+rVV10 gives 0.96, 1.59, 1.89, 1.60 and 1.71. Doubts: a lower path may have been missed.", "r²SCAN+rVV10": 1.6, "rev-vdW-DF2": 1.67, "PBE0-D3(BJ)": 1.69, "r²SCAN": 1.61}, {"member": "N₂", "note": "In 5 of 5 cells, r²SCAN+rVV10 gives 0.64, 1.00, 1.32, 0.97 and 1.38.", "rev-vdW-DF2": 1.18, "r²SCAN": 1.07}, {"member": "O₂", "rev-vdW-DF2": 0.93, "PBE0-D3(BJ)": 0.94, "r²SCAN": 0.84}, {"member": "CO₂", "note": "Doubts: a relaxation failed.", "rev-vdW-DF2": 1.28, "PBE0-D3(BJ)": 1.36, "r²SCAN": 1.29}]}]}